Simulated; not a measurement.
{"formula": "AuSe", "space_group": "C2/m", "property": "Seebeck coefficient against doping and temperature", "of": {"carriers": "electrons"}, "method": {"name": "Boltzmann equation at a constant relaxation time, on r²SCAN's bands with spin–orbit coupling and without rVV10", "program": "The DFT code and BoltzTraP2 26.3.1", "known_error": "In our tests on six undoped semimetals at 300 K, it had the wrong sign in four, and missed the measured coefficients by 9 to 177 μV/K. In later tests with the DFT code on ScAs and WSi₂, whose bands overlap by over 1 eV, it had the right signs, and missed their small coefficients by up to 7 μV/K. In our tests on 18 doped crystals with gaps under 1 eV in r²SCAN, it missed 76 measured coefficients by 24 μV/K in the median, and nine in ten by under 100."}, "notes": ["BoltzTraP2 interpolated the bands from 648 k-points that symmetry leaves distinct, and misses further points near the edges by about 1 meV.", "Each mass is that of one parabolic band with as many electrons and the same conductivity or Seebeck coefficient. Those are of the electrons alone, and count the undoped crystal's own among them.", "The values without an axis are for grains of all orientations side by side. In so low a symmetry the axes are the conductivity's principal ones, which are found anew at each doping and temperature.", "While one sign of carrier conducts, the coefficient depends on how the relaxation time changes with energy, and not on its length. The second set of values has scattering in proportion to the density of states, which in doped crystals missed measurements by more, nearly always falling short, and sometimes had the wrong sign. Among undoped semimetals it had the measured sign in CoSi, NbP, NbAs, TaAs and ScAs, but on r²SCAN's bands not in Fe₂VAl.", "Doping only moves the Fermi level in the static crystal's bands, which is crude at 10²¹ per cm³. Phonon drag and polarons are left out, and whether the crystal can be so doped or so heated isn't calculated."], "caution": "Some of these results are doubtful; see the notes after them.", "values": {"net_doping_per_cm3": [1e+18, 1e+19, 1e+20, 1e+21], "seebeck_coefficient_microvolt_per_K": {"300 K": [-26, -35, -67, -19], "600 K": [-33, -38, -77, -40], "900 K": [-34, -38, -69, -60]}, "seebeck_coefficient_with_scattering_by_density_of_states_microvolt_per_K": {"300 K": [-82, -83, -52, 0], "600 K": [-80, -80, -71, 0], "900 K": [-76, -76, -72, -5]}, "seebeck_coefficient_by_axis_microvolt_per_K": {"best conducting": {"300 K": [-37, -45, -66, -18], "600 K": [-42, -47, -80, -37], "900 K": [-41, -45, -73, -58]}, "second": {"300 K": [-41, -49, -69, -19], "600 K": [-48, -53, -84, -40], "900 K": [-47, -51, -78, -60]}, "third": {"300 K": [102, 94, -59, -25], "600 K": [80, 75, -10, -52], "900 K": [57, 53, 5, -75]}}, "conductivity_over_relaxation_time_1e18_per_ohm_m_s": {"300 K": [7.1, 7.2, 13, 77], "600 K": [12, 13, 16, 76], "900 K": [19, 19, 21, 74]}, "conductivity_over_relaxation_time_by_axis_1e18_per_ohm_m_s": {"best conducting": {"300 K": [11, 11, 20, 110], "600 K": [19, 19, 24, 110], "900 K": [27, 28, 32, 110]}, "second": {"300 K": [8.6, 8.8, 16, 100], "600 K": [15, 16, 20, 100], "900 K": [23, 23, 27, 97]}, "third": {"300 K": [1.9, 1.8, 1.8, 20], "600 K": [3.6, 3.5, 3.3, 19], "900 K": [5.6, 5.5, 5.3, 19]}}, "undoped_seebeck_coefficient_microvolt_per_K": {"300 K": -25, "600 K": -32, "900 K": -33}, "undoped_seebeck_coefficient_with_scattering_by_density_of_states_microvolt_per_K": {"300 K": -82, "600 K": -80, "900 K": -76}, "undoped_seebeck_coefficient_by_axis_microvolt_per_K": {"best conducting": {"300 K": -36, "600 K": -41, "900 K": -40}, "second": {"300 K": -40, "600 K": -47, "900 K": -47}, "third": {"300 K": 103, "600 K": 81, "900 K": 57}}, "undoped_conductivity_over_relaxation_time_1e18_per_ohm_m_s": {"300 K": 7.0, "600 K": 12, "900 K": 19}, "undoped_conductivity_over_relaxation_time_by_axis_1e18_per_ohm_m_s": {"best conducting": {"300 K": 11, "600 K": 19, "900 K": 27}, "second": {"300 K": 8.5, "600 K": 15, "900 K": 23}, "third": {"300 K": 1.9, "600 K": 3.6, "900 K": 5.6}}, "undoped_carriers_of_each_sign_per_cm3": {"300 K": 3.7e+19, "600 K": 7.3e+19, "900 K": 1.2e+20}, "fermi_level_above_the_conduction_band_bottom_eV": {"300 K": [0.05, 0.06, 0.12, 0.5], "600 K": [0.07, 0.07, 0.12, 0.49], "900 K": [0.09, 0.09, 0.13, 0.47]}, "conductivity_mass_in_electron_masses": {"300 K": [0.22, 0.22, 0.23, 0.37], "600 K": [0.24, 0.24, 0.25, 0.37], "900 K": [0.27, 0.27, 0.28, 0.38]}, "seebeck_mass_in_electron_masses": {"300 K": [0.6, 0.59, 0.58, 0.64], "600 K": [0.58, 0.58, 0.58, 0.66], "900 K": [0.59, 0.59, 0.59, 0.69]}, "highest_power_factor_over_relaxation_time_1e10_W_per_m_K2_s": {"300 K": 5.9, "600 K": 16, "900 K": 28}, "doping_at_that_power_factor_per_cm3": {"300 K": 1e+20, "600 K": 3e+20, "900 K": 6e+20}, "seebeck_coefficient_at_that_power_factor_microvolt_per_K": {"300 K": -63, "600 K": -73, "900 K": -75}, "overlap_of_these_bands_eV": 0.08}, "structure": {"cell": {"a": 8.332, "b": 3.685, "c": 6.345, "beta": 105.82}, "sites": [["Au", "2a", 0, 0, 0], ["Au", "2d", 0, 0.5, 0.5], ["Se", "4i", 0.1594, 0, 0.7312]], "relaxed_in": "r²SCAN+rVV10", "starting_structure": "a measured one from the Crystallography Open Database"}, "ground_state": {"method": "r²SCAN+rVV10", "program": "dft", "energy_above_hull_meV_per_atom": 0, "magnetic_order": "none"}, "notes_on_the_results": {"notes": ["The undoped crystal's own electrons and holes change the coefficient by 10 μV/K or more up to 10²⁰ per cm³ at 300 K, up to 10²⁰ at 600 K and up to 10²⁰ at 900 K, and the second set's often at heavier doping and lower temperature too. Those values hang on the overlap, and on giving electrons and holes the same relaxation time. r²SCAN can close a real gap. HSE06 gives these bands a gap of 0.15 eV.", "The bands have an overlap of 0.08 eV, against an overlap of 0.07 eV without spin–orbit coupling. A narrow gap or an overlap can change much with the method, and these results with it.", "Within 0.3 eV of their bottom, the conduction bands have minima at a point near k = (0.97, 0.29, 0.02) (2 valleys). Here k is in the reciprocal axes of the conventional cell. Valleys with a barrier of under 15 meV between them count as one.", "If the real crystal has a gap, even HSE06 may leave it too narrow or closed, since the structure was relaxed without one, which can move the bonds that set it.", "The undoped values hang on the overlap, and the coefficient above all on the assumption that electrons and holes have the same relaxation time.", "The highest power factor is sought among the dopings of 10¹⁷ to 10²¹ per cm³ that give the coefficient the carriers' own sign, and leave the Fermi level within 0.5 eV of the overlap. At 300, 600 and 900 K its coefficient is under 100 μV/K in size, so the carriers' own conduction of heat would leave a poor thermoelectric.", "The remaining notes are on the crystal's structure and ground state.", "The ground state's bands, in r²SCAN+rVV10, touch or overlap only slightly, and that functional can close a real gap."]}, "run_times": {"this_property": ["r²SCAN single point, 2 runs (4 atoms): 5 s (98 k-points) and 8 s (400 k-points) on 4 vCPUs (AMD EPYC).", "r²SCAN single point (4 atoms, 2,400 k-points): 13 s on 16 vCPUs (AMD EPYC).", "r²SCAN single point with band energies, 2 runs (4 atoms, 480 k-points): 10 s (bands at 614 k-points) and 17 s (bands at 2,360 k-points) on 16 vCPUs (AMD EPYC).", "r²SCAN single point with band energies, 3 runs (4 atoms, 480 k-points): from 8 s (bands at 54 k-points) to 11 s (bands at 49 k-points) on 4 vCPUs (AMD EPYC), summing to 29 s.", "r²SCAN+SOC single point with band energies, 3 runs (4 atoms, 576 k-points): from 22 s (bands at 268 k-points) to 29 s (bands at 113 k-points) on 16 vCPUs (AMD EPYC), summing to 76 s.", "BoltzTraP2, band interpolation and Boltzmann transport (4 atoms, 3 bands, 648 irreducible k-points): 8 s on 4 vCPUs (Intel Xeon).", "BoltzTraP2, band interpolation and search for valleys (4 atoms, 3 bands, 648 irreducible k-points): 6 s on 4 vCPUs (AMD EPYC).", "Together these used 35 vCPU-minutes."]}}